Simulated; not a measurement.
{"formula": "NaBrO3", "space_group": "P2_13", "property": "relaxed structure and ground state", "method": {"name": "r²SCAN0", "program": "dft", "in_general": "The crystal is relaxed with density functional theory in a plane-wave PAW code, using r²SCAN0, a hybrid of r²SCAN with a quarter of exact exchange, with spin. DFT starts from a learned potential's guess (PET-MAD or PET-OMat) where that lies near the starting structure, and from the starting structure too where the guess goes far. A few collinear magnetic orders are tried wherever a moment survives, and the relaxation keeps the starting symmetry unless such an order lowers it. All this is at 0 K, for perfectly ordered crystals, without zero-point energy, spin–orbit coupling, a Hubbard U or long-range dispersion forces. Here r²SCAN relaxes each crystal first and searches its magnetic orders. r²SCAN0 then relaxes it again on a coarser k-mesh, and its energy is corrected to the usual mesh by the change that r²SCAN shows between the two. In HSE06, where we tested it, that leaves an error of about 2 meV per atom in an insulator, and up to 20 in a metal. Where both functionals give a crystal no moments and a gap of over 0.15 eV, and r²SCAN shows that the coarser mesh displaces its structure, that is corrected in the same way."}, "structure": {"cell": {"a": 6.63}, "sites": [["Na", "4a", 0.0786, 0.0786, 0.0786], ["Br", "4a", 0.4027, 0.4027, 0.4027], ["O", "12b", 0.0035, 0.2142, 0.4044]], "relaxed_in": "r²SCAN0", "starting_structure": "a measured one from the Crystallography Open Database", "before_relaxation": {"space_group": "P2_13", "cell": {"a": 6.707}, "sites": [["Na", "4a", 0.0775, 0.0775, 0.0775], ["Br", "4a", 0.4067, 0.4067, 0.4067], ["O", "12b", 0.0085, 0.2118, 0.4036]]}}, "values": {"volume_Å3_per_atom": 14.57, "density_g_per_cm3": 3.44, "formation_energy_eV_per_atom": -0.543, "band_gap_eV": 7.68, "least_direct_gap_eV": 7.68, "magnetic_order": "none"}, "measured": ["Measured at an unlisted temperature: a = 6.707 Å (Abrahams and Bernstein, Acta Crystallographica B 33, 3601, 1977; COD 2106225). The relaxed volume is 3.4% smaller. In the measured cell, the relaxed fractional coordinates put every atom within 0.05 Å of its measured place."], "notes_on_the_results": {"notes": ["Relaxed NaBrO₃: space group P2_13, 20 atoms in the primitive cell, 14.57 Å³ per atom, 3.44 g/cm³", "Neighbours: Na has 6 O (3 at 2.39 and 3 at 2.48 Å) [NaO₆ octahedron, angles 81 to 106°]. Br has 3 O at 1.64 Å [BrO₃ trigonal pyramid]. O has 1 Br at 1.64 Å and 2 Na at 2.39 and 2.48 Å.", "Formation energy: −0.543 eV per atom, from bcc Na (space group Im-3m), solid Br₂ (space group Cmce) and O₂ molecules.", "Magnetism: no moments.", "r²SCAN had relaxed the crystal to 14.85 Å³ per atom.", "Band gap (r²SCAN0): 7.68 eV, direct, at a point near k = (0.4, 0, 0). On this structure r²SCAN's gap is 5.45 eV, and direct. Here k is in the reciprocal axes of the conventional cell."]}, "run_times": {"this_calculation": ["r²SCAN single point, 4 runs (20 atoms): from 3 s (3×3×3 k-mesh) to 15 s (32 k-points, spin-polarised) on 4 vCPUs (AMD EPYC), summing to 32 s.", "r²SCAN relaxation (20 atoms, 32 k-points, 5 steps): 17 s on 4 vCPUs (AMD EPYC).", "r²SCAN0 relaxation (20 atoms, 3×3×3 k-mesh, 5 steps): 83 s on 16 vCPUs (AMD EPYC).", "r²SCAN single point with band energies, 3 runs (20 atoms, 32 k-points): from 7 s (bands at 7 k-points) to 17 s (bands at 32 k-points) on 4 vCPUs (AMD EPYC), summing to 33 s.", "r²SCAN0 single point with band energies (20 atoms, 3×3×3 k-mesh, bands at 2 k-points): 21 s on 16 vCPUs (AMD EPYC).", "Together these used 33 vCPU-minutes."]}}